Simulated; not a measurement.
{"formula": "Mg(BH4)2", "space_group": "P4_2nm", "property": "lattice thermal conductivity", "of": {"temperature_K": 300}, "method": {"name": "harmonic phonons by finite displacements in r²SCAN", "program": "Our DFT code for the forces and phonopy 4.13 for the interpolation, with our own scripts for the force constants and sums", "known_error": "In our tests of r²SCAN, 11 of 136 crystals with a measured structure had an imaginary mode, and in 7 crystals whose lowest mode was at 20i to 73i cm⁻¹, VASP's lay within 9 cm⁻¹ of it."}, "notes": ["The remaining notes are on the crystal's structure and ground state.", "The gap in r²SCAN is typically 20 to 30% too narrow, by our tests."], "caution": "Some of these results are doubtful; see the notes after them.", "values": {"conductivity_W_per_m_K": null}, "structure": {"cell": {"a": 5.79, "c": 5.61}, "sites": [["Mg", "2a", 0, 0, 0], ["B", "4c", 0.2358, 0.2358, 0.2617], ["H", "4c", 0.2253, 0.2253, 0.4759], ["H", "4c", 0.3751, 0.3751, 0.185], ["H", "8d", 0.0476, 0.2986, 0.1888]], "relaxed_in": "r²SCAN", "starting_structure": "a calculated one from the Materials Project"}, "ground_state": {"method": "r²SCAN", "program": "our DFT code", "energy_above_hull_meV_per_atom": 31, "magnetic_order": "none"}, "notes_on_the_results": {"notes": ["No conductivity was calculated, since the Boltzmann equation needs every phonon to be real.", "There are imaginary modes at 7 of the 7 wavevectors that were calculated. The lowest calculated mode is 232i cm⁻¹ at A. It has 100% of its kinetic energy on H. H moves furthest. So the crystal would distort at 0 K, unless zero-point motion prevents it. Heat can make such a structure stable, which harmonic phonons can't show.", "The remaining notes are on the crystal's structure and ground state.", "The crystal lies 31 meV per atom above another structure of this formula, one from the Materials Project in space group I-4m2."]}, "run_times": {"this_property": ["Our DFT code, r²SCAN single point, 21 runs (22 atoms, 4×4×4 k-mesh): 11 to 16 s each on 4 vCPUs (AMD EPYC), summing to 4.5 min.", "Our DFT code, r²SCAN single point, 101 runs: from 6 s (44 atoms, 32 k-points) to 19 s (88 atoms, 16 k-points) on 16 vCPUs, summing to 17 min.", "Our DFT code, r²SCAN DFPT permittivity and Born charges with their ground state (22 atoms, 48 k-points, further k-points of its own for the field's response): 8 s on 16 vCPUs (AMD EPYC).", "phonopy, phonon spectrum and thermal properties from given force constants (22 atoms): 5 s on 4 vCPUs (AMD EPYC).", "phonopy, phonon density of states from given force constants (22 atoms): 3 s on 4 vCPUs (AMD EPYC).", "Together these used 4.8 vCPU-hours."]}}